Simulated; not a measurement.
{"formula": "BaPdIrO6", "space_group": "P312", "property": "Bader charges", "method": {"name": "r²SCAN, with Bader's analysis of the density", "program": "our DFT code", "known_error": "In our tests on over 100 crystals, our DFT code's and VASP's mean charges of an element differed by 0.01 e in the median, and by about 0.3 e at most, in perchlorates, where our DFT code's match a calculation with all the electrons."}, "notes": ["A Bader charge is not an oxidation state: in a salt it's usually smaller, and in an alloy it also counts how the atoms share the space.", "Our own script averages the atoms' charges, and gives any maximum of the density on a bond between two like atoms of a non-metal or metalloid to those atoms.", "The values leave out spin–orbit coupling.", "The remaining notes are on the crystal's structure and ground state.", "The magnetic orders were compared without spin–orbit coupling, which is strong on Ir, and can change which is lowest.", "r²SCAN can choose the wrong magnetic order, or give one to a crystal that really has none."], "caution": "The crystal's structure or ground state is in some doubt; see the notes after the results.", "structure": {"cell": {"a": 5.228, "c": 5.766}, "sites": [["Ba", "1a", 0, 0, 0], ["Pd", "1d", "1/3", "2/3", 0.5], ["Ir", "1f", "2/3", "1/3", 0.5], ["O", "6l", 0.3784, 0.0094, 0.6859]], "relaxed_in": "r²SCAN", "starting_structure": "a calculated one from the Alexandria database"}, "values": {"mean_charges_e": {"Ba": 1.71, "Pd": 1.53, "Ir": 2.25, "O": -0.91}, "mean_basin_volumes_Å3": {"Ba": 26.0, "Pd": 11.2, "Ir": 10.9, "O": 14.6}}, "ground_state": {"method": "r²SCAN", "program": "our DFT code", "energy_above_hull_meV_per_atom": 11, "magnetic_order": "antiferromagnetic"}, "notes_on_the_results": {"notes": ["The remaining notes are on the crystal's structure and ground state.", "Without a U, the gap in r²SCAN of a compound with moments on an open d shell can be several times too narrow."]}, "run_times": {"this_property": ["Our DFT code, r²SCAN single point with Bader charges (18 atoms, 196 k-points, spin-polarised): 25 s on 16 vCPUs (AMD EPYC)."]}}